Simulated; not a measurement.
{"formula": "Ti3V5O16", "space_group": "Cm", "property": "electronic permittivity and Born charges", "method": {"name": "HSE06 perturbation theory, with the ions held, on the structure from r²SCAN+U (U = 1.4 eV on Ti and 1 eV on V), in its magnetic order", "program": "dft", "known_error": "In our tests of HSE06 on 15 magnetic insulators, beside four in which it gave no value or didn't finish, the electronic permittivity was typically 6% from the measured one, and no crystal's mean error was much over 10%, except in two compounds of Eu, whose values were 20 and 51% too high."}, "notes": ["The indices and the reflectance, at normal incidence, hold well below the gap and above the vibrations, and the polarisability is by Clausius and Mossotti's relation. A single permittivity is a mean over directions, and the single index and the reflectance follow from the mean electronic permittivity. The principal indices are listed lowest first, and the birefringence is their spread.", "Tensors have x along a and y in the plane of a and b, and a Born tensor is that of the atom at its site's listed position, with a row for each direction of the field. An element's sites are numbered in the structure's order.", "The remaining notes are on the crystal's structure and ground state.", "r²SCAN+U can choose the wrong magnetic order, or give one to a crystal that really has none.", "A U can give moments to a compound with one d electron that really has none, as it does the metal SrVO₃, and VO₂, whose ions really pair."], "caution": "Some of these results are doubtful; see the notes after them.", "values": {"electronic_permittivity": 5.78, "refractive_index": 2.4, "principal_refractive_indices": [2.284, 2.446, 2.476], "birefringence": 0.192, "reflectance_below_the_gap": 0.17, "electronic_polarisability_Å3_per_formula_unit": 38.5, "electronic_permittivity_tensor": [[5.98, 0, -0.07], [0, 6.13, 0], [-0.07, 0, 5.22]], "born_charges_e": [{"site": "Ti1", "mean": 5.39, "tensor": [[7.96, 0, 0.74], [0, 5.23, 0], [1.23, 0, 2.98]]}, {"site": "Ti2", "mean": 5.39, "tensor": [[5.67, -1.49, 0.42], [-0.74, 6.85, -0.53], [0.66, -1.63, 3.64]]}, {"site": "V1", "mean": 5.17, "tensor": [[6.43, 0, -0.98], [0, 5.47, 0], [-1.7, 0, 3.6]]}, {"site": "V2", "mean": 5.83, "tensor": [[5.19, 0, 0.31], [0, 4.26, 0], [1.1, 0, 8.04]]}, {"site": "V3", "mean": 5.99, "tensor": [[3.85, 0, -0.08], [0, 6.47, 0], [0.15, 0, 7.66]]}, {"site": "V4", "mean": 5.14, "tensor": [[5.68, 1.06, -0.71], [1.36, 5.93, -0.78], [-1.03, -1.67, 3.81]]}, {"site": "O1", "mean": -2.81, "tensor": [[-3.8, 0, 0.03], [0, -3.38, 0], [0.04, 0, -1.26]]}, {"site": "O2", "mean": -2.72, "tensor": [[-3.46, 0, 0.22], [0, -3.47, 0], [0.17, 0, -1.24]]}, {"site": "O3", "mean": -3.08, "tensor": [[-3.47, 0, -1.89], [0, -2.77, 0], [-2.59, 0, -2.99]]}, {"site": "O4", "mean": -2.42, "tensor": [[-2.8, 0, -0.06], [0, -3.12, 0], [0.08, 0, -1.34]]}, {"site": "O5", "mean": -2.61, "tensor": [[-1.74, 0, -0.66], [0, -2.81, 0], [-0.64, 0, -3.3]]}, {"site": "O6", "mean": -2.21, "tensor": [[-1.44, 0, 0.42], [0, -2.29, 0], [0.55, 0, -2.9]]}, {"site": "O7", "mean": -2.4, "tensor": [[-3.25, 0, 0.07], [0, -2.71, 0], [-0.09, 0, -1.24]]}, {"site": "O8", "mean": -2.99, "tensor": [[-2.77, 0, 1.39], [0, -3.84, 0], [1.73, 0, -2.36]]}, {"site": "O9", "mean": -2.96, "tensor": [[-3.63, -0.21, 0.99], [-0.37, -3.04, -1.18], [0.98, -1.24, -2.22]]}, {"site": "O10", "mean": -3.4, "tensor": [[-3.01, 0.27, -0.6], [-0.23, -4.71, -2.33], [-0.9, -1.88, -2.49]]}, {"site": "O11", "mean": -2.45, "tensor": [[-2.65, -0.58, -0.13], [-0.67, -1.88, 0.26], [0.01, 0.53, -2.82]]}, {"site": "O12", "mean": -2.28, "tensor": [[-2.42, -0.73, 0.29], [-0.21, -1.67, -0.82], [0.26, -0.28, -2.75]]}]}, "structure": {"cell": {"a": 10.065, "b": 5.903, "c": 8.844, "beta": 90.06}, "sites": [["Ti", "2a", 0, 0, 0], ["Ti", "4b", 0.0727, 0.2489, 0.4904], ["V", "2a", 0.3281, 0, 0.4883], ["V", "2a", 0.4974, 0, 0.2101], ["V", "2a", 0.8193, 0, 0.7108], ["V", "4b", 0.2522, 0.2495, 0.9837], ["O", "2a", 0.1586, 0, 0.3869], ["O", "2a", 0.1657, 0, 0.8862], ["O", "2a", 0.3439, 0, 0.095], ["O", "2a", 0.4938, 0, 0.603], ["O", "2a", 0.6345, 0, 0.3569], ["O", "2a", 0.6857, 0, 0.8599], ["O", "2a", 0.8321, 0, 0.1004], ["O", "2a", 0.989, 0, 0.5984], ["O", "4b", 0.0855, 0.2564, 0.0951], ["O", "4b", 0.2491, 0.2583, 0.5955], ["O", "4b", 0.398, 0.2876, 0.8613], ["O", "4b", 0.4197, 0.2086, 0.3596]], "relaxed_in": "r²SCAN+U (U = 1.4 eV on Ti and 1 eV on V)", "starting_structure": "a calculated one from the Alexandria database"}, "ground_state": {"method": "r²SCAN+U", "program": "dft", "energy_above_hull_meV_per_atom": 124, "magnetic_order": "ferromagnetic"}, "notes_on_the_results": {"notes": ["Where the gap without exact exchange is narrow or closed, as it is here, HSE06's electronic permittivity can be far off.", "The structure's stability wasn't tested in HSE06. In r²SCAN+U a vibration at Γ is imaginary, at 307i cm⁻¹.", "The remaining notes are on the crystal's structure and ground state.", "Started from a learned potential's guess instead, DFT relaxes the crystal into another form, with space group P1 and 11.05 Å³ per atom, which is 6 meV per atom lower, and which the energy above the hull doesn't count."]}, "run_times": {"this_property": ["HSE06 single point (24 atoms, 36 k-points, spin-polarised): 13 min on 16 vCPUs (Intel Xeon).", "HSE06 DFPT permittivity and Born charges with their ground state (24 atoms, 36 k-points, further k-points of its own for the field's response, spin-polarised): 8.6 min on 32 vCPUs (Intel Xeon).", "Together these used 8.1 vCPU-hours."]}}